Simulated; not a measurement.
{"formula": "Li3Sc2AlS6", "space_group": "C2/m", "property": "effective masses", "method": {"name": "r²SCAN without spin–orbit coupling or phonons, as the bare bands' conductivity masses, averaged over each edge's carriers at 300 K", "program": "The DFT code and BoltzTraP2 26.3.1", "known_error": "In our tests against HSE06 with spin–orbit coupling, r²SCAN's mean masses were 8% off for the electrons of 12 semiconductors and 13% off for the holes of nine, which were mostly too light."}, "notes": ["A carrier's mass is the harmonic mean over directions.", "The distance to the next band is the least at one k-point, among the states within 0.1 eV of the edge.", "Coordinates of k are in the reciprocal axes of the conventional cell.", "The remaining notes are on the crystal's structure and ground state.", "The gap in r²SCAN is typically 20 to 30% too narrow, by our tests."], "values": {"electron_mass_mₑ": 0.69, "electron_masses_by_direction_mₑ": {"at 5° from a": 0.48, "along b": 0.5, "at 5° from the normal to the ab plane": 4.2}, "electron_density_of_states_mass_mₑ": 1.5, "effective_density_of_conduction_states_at_300_K_per_cm3": 4.5e+19, "conduction_bottom_at": "near k = (0.33, 1, −0.41)", "distance_to_the_next_conduction_band_eV": 0.39, "hole_mass_mₑ": 0.9, "hole_masses_by_direction_mₑ": {"along b": 0.65, "along a": 0.67, "normal to the ab plane": 3.2}, "hole_density_of_states_mass_mₑ": 1.8, "effective_density_of_valence_states_at_300_K_per_cm3": 6.1e+19, "valence_top_at": "Γ", "distance_to_the_next_valence_band_eV": 0.01}, "structure": {"cell": {"a": 6.291, "b": 10.898, "c": 6.407, "beta": 109.07}, "sites": [["Li", "2a", 0, 0, 0], ["Li", "4g", 0, 0.3359, 0], ["Sc", "4h", 0, 0.1669, 0.5], ["Al", "2d", 0, 0.5, 0.5], ["S", "4i", 0.2598, 0, 0.7322], ["S", "8j", 0.2372, 0.3409, 0.7349]], "relaxed_in": "r²SCAN", "starting_structure": "a calculated one from the Alexandria database"}, "ground_state": {"method": "r²SCAN", "program": "dft", "energy_above_hull_meV_per_atom": 44, "magnetic_order": "none"}, "run_times": {"this_property": ["r²SCAN single point with band energies, 5 runs (12 atoms, 45 k-points): from 10 s to 20 s (both of those: bands at 320 k-points) on 16 vCPUs (Intel Xeon), summing to 73 s.", "r²SCAN single point with band energies (12 atoms, 45 k-points, bands at 1 k-point): 6 s on 4 vCPUs (Intel Xeon).", "BoltzTraP2, band interpolation and Boltzmann transport (12 atoms, 5 bands, 581 irreducible k-points): 8 s on 4 vCPUs (AMD EPYC).", "Together these used 20 vCPU-minutes."]}}